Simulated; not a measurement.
{"formula": "C4H8CuF2N2O2", "space_group": "P2_1/c", "property": "lattice thermal conductivity", "of": {"temperature_K": 300}, "method": {"name": "the phonons' Boltzmann equation with three-phonon, four-phonon and isotope scattering but none by spins, and wave-like tunnelling between branches, on forces from r²SCAN+rVV10", "program": "The DFT code, phono3py 4.13 and FourPhonon 1.3, with our own scripts for the force constants", "known_error": "In our tests near 300 K, some in PBEsol, crystals that were too anharmonic for this method or had imaginary modes came out at 0.3 to 4 times the measured value."}, "notes": ["The forces are those of the antiferromagnetic state that was calculated, at 0 K. Heat that the spins carry is left out, and so is their scattering of phonons. That scattering would lower the lattice's part, above all where the spins are disordered. In our test at 300 K, MnF₂, MnO and MnTe, and NiO and Fe₂O₃ with a U, came out at 0.7 to 1.4 times their measured conductivities, but Cr₂O₃ at 3.4 times.", "An element's sites are numbered in the order in which the structure lists them.", "Wavevectors q are in the reciprocal axes of the conventional cell.", "The remaining notes are on the crystal's structure and ground state.", "r²SCAN binds monovalent Cu in oxides too weakly against divalent Cu and the metal, by about 0.1 eV for each Cu atom in our test against measurement. So it makes Cu₂O unstable against CuO and Cu, though the real one is stable.", "Without a U, the gap in r²SCAN+rVV10 of a compound with moments on an open d shell can be several times too narrow.", "r²SCAN+rVV10 can choose the wrong magnetic order, or give one to a crystal that really has none."], "caution": "Some of these results are doubtful; see the notes after them.", "structure": {"cell": {"a": 7.511, "b": 7.39, "c": 6.753, "beta": 114.87}, "sites": [["N", "4e", 0.3212, 0.0335, 1.0089], ["H", "4e", 0.0483, 0.1152, 0.3652], ["H", "4e", 0.1051, 0.5908, 0.89], ["H", "4e", 0.2496, 0.1807, 0.7247], ["H", "4e", 0.4274, 0.6195, 0.7913], ["Cu", "2a", 0, 0, 0], ["C", "4e", 0.3614, 0.0993, 0.8481], ["C", "4e", 0.4601, 0.5659, 0.6607], ["O", "4e", 0.1173, 0.0219, 0.3172], ["F", "4e", 0.0594, 0.7426, 0.034]], "relaxed_in": "r²SCAN+rVV10", "starting_structure": "a measured one from the Crystallography Open Database"}, "values": {"conductivity_W_per_m_K": null}, "ground_state": {"method": "r²SCAN+rVV10", "program": "dft", "energy_above_hull_meV_per_atom": 206, "magnetic_order": "antiferromagnetic"}, "notes_on_the_results": {"notes": ["The conductivity isn't settled, since the calculation gives its phonons a mean width of 16.5% of their frequencies, counting none as over 100%, which is too wide for the method, whose limit is 8%. That width may be the method's error, since the crystal has stiff bonds, with phonons up to 3342 cm⁻¹, and where such bonds swing, as in a molecular ion, this method can overstate four-phonon scattering. Without four-phonon scattering, whose calculated rates are unsure once they are so high, the mean width would be 4.1%. The fitted force constants give no imaginary phonon.", "Much of the heat would pass by tunnelling between modes, which this method overestimates in a crystal of weakly bound layers, chains or molecules. The solution itself came to 1.16 W/(m K), as a mean over directions. That and the figures below may be far off, and count as no values. In our tests, crystals that were too anharmonic mostly came out at 0.4 to 0.9 times their measured conductivities, but CuI at 4 times. The force constants were fitted to the forces in 70 randomly displaced supercells, with Born charges found by perturbation theory with PBEsol+U, on the crystal as relaxed in that, with a U of 7 eV on Cu.", "By direction, the solution came to 1.17 W/(m K) along a, 1.07 along b and 1.52 along c, and its principal values are 0.85, 1.07 and 1.58. The lowest lies 16° from the normal to b and c. The lowest isn't settled, since much of it is tunnelling between modes, which this method overestimates across weakly bound layers or chains. The middle principal value, 1.07, may be too high, since 68% of it is tunnelling between modes, which this method overestimates across weakly bound chains or molecules.", "The heat capacity is 2.06 MJ/(m³ K). In displacements as large as classical thermal motion's, the cubic forces are 16% of the harmonic ones. The strongest bonds set that figure, which says little of a loosely held atom. Over all the modes, most of which carry little heat, the phonons' widths are on average 16.5% of their frequencies, and would be 4.1% without four-phonon scattering. Four-phonon collisions make 38% of the scattering of those that carry the heat.", "Half of the heat is carried by phonons below 51 cm⁻¹, and nine tenths below 277, in a spectrum that reaches 3342 and whose widest gap runs from 1715 to 3117. Half is carried by free paths of over 2.1 nm, in modes that hold 1.6% of the heat capacity. Half is carried by phonons that are faster than 1.9 km/s, and half by those that live longer than 1.2 ps. These medians follow whichever modes still carry the heat, so more scattering can raise them.", "By frequency, in steps of 50 cm⁻¹ from zero, the shares of the heat are 48, 19, 10, 6, 4, 7 and 2%, with 4% above 350. By branch, counted from the lowest at each wavevector, the first 6 carry 19, 19, 20, 3, 1 and 1%, and the other 108 together 37%.", "These are the 8 modes with the largest shares of the heat on this mesh of 125 wavevectors, each with its number of equivalent wavevectors, its frequency, speed and lifetime, and their joint share: branch 2 at q = (0, 1/5, 0), ×2, 23 cm⁻¹, 2.6 km/s, 8.0 ps, 5.1%; branch 3 at q = (1/5, 0, 0), ×2, 34 cm⁻¹, 3.7 km/s, 2.7 ps, 3.7%; branch 3 at q = (0, 0, 1/5), ×2, 42 cm⁻¹, 4.0 km/s, 2.0 ps, 3.4%; branch 2 at q = (1/5, 0, 0), ×2, 21 cm⁻¹, 2.2 km/s, 6.5 ps, 3.2%; branch 3 at q = (1/5, 1/5, 0), ×4, 47 cm⁻¹, 3.1 km/s, 1.9 ps, 3.2%; branch 3 at q = (0, 1/5, 0), ×2, 37 cm⁻¹, 3.8 km/s, 2.1 ps, 2.9%; branch 1 at q = (1/5, 1/5, 0), ×4, 29 cm⁻¹, 2.2 km/s, 3.1 ps, 2.6%; branch 1 at q = (0, 1/5, 0), ×2, 17 cm⁻¹, 1.8 km/s, 7.8 ps, 2.4%. The modes nearest Γ also stand for the longer waves that the mesh misses, so their shares, and those of the lowest frequencies, depend on the mesh. The four-phonon rates are sampled at random, so the lifetime and share of a mode that is scattered mostly that way can be far off.", "It would be 44% higher without four-phonon scattering, the same with one isotope of each element, and the same by relaxation times, which treat every collision as resisting the flow. Tunnelling between modes gives 70% of it, or 0.82 W/(m K), which is left out of the shares of the heat above. Our own correction for the longest sound waves, which phono3py's mesh samples poorly, gives 5% of the conductivity. In grains of 100 nm, whose walls scatter every phonon, it is 1.15 W/(m K), or 99% as much. That includes 0.82 W/(m K) of tunnelling, which was calculated again with the walls' scattering added to the modes' widths. Of the heat in those grains, tunnelling aside, half is carried below 51 cm⁻¹ and nine tenths below 280, and the lowest three branches carry 56%. Tunnelling isn't calculated again for the mean values without four-phonon scattering and with one isotope of each element, but is held at 0.82 W/(m K).", "By the fitted force constants, the lowest optical mode at Γ is 68 cm⁻¹, with 38% of its kinetic energy on C (35% on C2), 22% on F, 21% on N and 11% on H; and the lowest mode of the waves that double the cell, at q = (0, 1/2, 0), is 38 cm⁻¹, with 26% of its kinetic energy on Cu, 21% on F, 21% on C (12% on C2), 14% on N and 14% on O. Under 40 cm⁻¹ the fit can be off by tens of cm⁻¹, and can hide a weak instability. A mode can be low because its atoms are heavy, so these shares needn't show which atom is held most loosely.", "At 300 K its phonons are strongly damped. Heat then also shifts their frequencies, which is left out, and can change the value by a third or more. The widths and the four-phonon share may be too high, and the conductivity too low, since the crystal has stiff bonds, with phonons up to 3342 cm⁻¹, and where such bonds swing, as in a molecular ion, this method can overstate four-phonon scattering. Hydrogen's zero-point motion is large, and its effect on the force constants is left out. In our test, r²SCAN gave LiH 1.5 times its measured conductivity, and NaH 3 times a pressed pellet's.", "A separate calculation of its harmonic spectrum, by frozen waves, found no imaginary mode at its own wavevectors.", "The remaining notes are on the crystal's structure and ground state.", "Its volume ends 8% smaller than in the measured structure from which it began. The calculation leaves out thermal and zero-point expansion.", "Started from a learned potential's guess instead, DFT relaxes the crystal into another form, with space group P2_1/c and 8.69 Å³ per atom, which is 6 meV per atom lower, and which the energy above the hull doesn't count."]}, "run_times": {"this_property": ["Drawing of randomly displaced supercells: 7 s on 4 vCPUs (Intel Xeon).", "r²SCAN+rVV10 single point, 74 runs (spin-polarised): from 33 s (114 atoms, 9 k-points) to 3.7 min (190 atoms, 12 k-points) on 16 vCPUs (Intel Xeon), summing to 84 min.", "PBEsol+U single point, 2 runs (38 atoms, 36 k-points, spin-polarised): 12 to 18 s each on 16 vCPUs (Intel Xeon).", "PBEsol+U search for the lowest filling of the orbitals (38 atoms, 8 k-points, spin-polarised, light settings): 17 s on 4 vCPUs (Intel Xeon).", "PBEsol+U relaxation, 3 runs (38 atoms, spin-polarised): from 29 s (36 k-points, 2 steps) to 54 s (36 k-points, 16 steps) on 16 vCPUs (Intel Xeon), summing to 2.2 min.", "PBEsol+U single point with band energies, 2 runs (38 atoms, 120 k-points, spin-polarised): 35 s (bands at 58 k-points) and 60 s (bands at 105 k-points) on 16 vCPUs (Intel Xeon).", "PBEsol+U DFPT permittivity and Born charges with their ground state (38 atoms, 48 k-points, further k-points of its own for the field's response, spin-polarised): 87 s on 16 vCPUs (Intel Xeon).", "phono3py and FourPhonon, phonon Boltzmann transport with three-phonon scattering and randomly sampled four-phonon processes, after a fit of force constants to given forces (38 atoms, 125 three-phonon q-points): 13 min on 16 vCPUs (Intel Xeon).", "Together these used 28 vCPU-hours."]}}